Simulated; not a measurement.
{"material": "amorphous HfAl₂O₅", "defect": "Ca in place of Al", "method": "These results are calculated by density functional theory, in the hybrid HSE06 unless a key names another functional. The film is modelled by 6 periodic cells, with no surface, which were chosen from 8 for a low energy and a wide gap. First the learned potential PET-MAD-S 1.6 quenched them from the melt at about 70 K/ps, with springs to keep hot anions from pairing. r²SCAN then aged each by keeping whichever of over 100 local disturbances lowered it, and r²SCAN+rVV10 relaxed it to zero stress. Plain r²SCAN then relaxed its atoms once more. Each site is a random Al atom of a cell. The film only relaxes about the defect, and isn't melted or annealed with it, so an impurity that was there during growth may be bonded otherwise. Our plane-wave PAW DFT code relaxed each charge at fixed volume and spin, first in r²SCAN (500 eV) from distorted starts and from the neighbouring charges' structures, and then in HSE06 (450 eV) from the best of those, at the k-point (¼, ¼, ¼), with Γ too for the band edges. Spin–orbit coupling and zero-point motion are left out. Charged cells have Kumagai and Oba's correction, and vertical levels that of Gake et al., both in our own code, with the film's dielectric constants from perturbation theory in r²SCAN, at Γ in one to three of its cells.", "known_error": "In our tests, mostly on vacancies, H and main-group guests in oxides and nitrides, a site's thermodynamic level in HSE06 moved by 0.05 eV in VASP at the same structures (root mean square), by 0.2 in a cell four times as large, and by 0.2 with 60% more starts, which moved a mean of six sites by 0.1. Most hardly moved, and a few by 1 eV or more. Those starts moved HSE06's vertical levels by 0.4 eV, and formation energies in both HSE06 and r²SCAN by 0.2, apart from two sites in Si₃N₄. Where we compared them, HSE06's gaps of such cells lay from about 1.5 eV under measured ones (SiO₂ and AlN) to about 1 over (Nb₂O₅), so whether a level near an edge is in a real film's gap isn't settled.", "check_against_measurements": "In HSE06, eleven vertical levels in amorphous oxides were 0.9 eV from measured absorption, photoemission and detrapping energies (root mean square), which misses our bar of 0.6, though an absorption also has the attraction that these leave out. The error in a change was 1.2 eV, against 2.1 for predicting none. HSE06's thermodynamic levels in two silicate glasses failed against redox potentials in melts: under 80% of pairs were in order, and changes were worse than predicting none. A melt compensates each charge and these cells don't, and the errors follow the defect's charge, by about 1 eV for each unit.", "definitions": "A level is the Fermi level at which two relaxed charges are equal in energy, whatever barrier lies between them. A vertical level keeps the atoms of its first charge, and has no attraction between electron and hole. Each method's edges are its own highest filled and lowest empty levels of the same cell with nothing added. They can be tail states, and they and the film's own traps can lie on the miscoordinated atoms that a fast quench leaves. U is the level at which a charge gains an electron less that at which it loses one. It is given only at sites where every carrier is on or beside the defect, and the spin on the Ca changes in both steps with no bond between anions made or broken, so its mean needn't be the difference of the mean levels. A carrier counts as spread if under about half of it lies in a sphere of 15 atoms' volume. So small a cell can't hold a shallow, hydrogen-like state. A state with no unpaired electron is spin-restricted. Each method has its own state of each charge, which is the lowest that it found, except that one with a spread carrier has to be 0.7 eV lower to count, and one with a carrier trapped elsewhere 0.5 eV. Charges that weren't tried can be lower, as the film itself can trap further carriers. A bond is any contact within 0.45 Å of the covalent radii's sum that no third atom bridges at over 80°. Formation energies have the Fermi level at the method's own valence edge, and exchange atoms with fcc Ca and fcc Al. They leave out what the glass itself gained, where undoing the defect shows a gain. If the Ca held all the change, its formal valence would be the charge plus 3. An atom's spin or share is that in its Voronoi cell.", "charges_tried": ["0", "−1"], "site": "3 of 6", "place_angstrom": [2.54, 3.18, 4.39], "bonds_of_the_Al_that_was_there_in_r2scan": "O at 1.76, O at 1.78, O at 1.82, O at 1.83 Å", "the_host_cells_atoms_by_number_of_bonds_in_r2scan": {"Al": {"4": 9, "5": 15, "6": 4}, "Hf": {"6": 4, "7": 8, "8": 2}, "O": {"2": 1, "3": 47, "4": 22}}, "structure_before_relaxing_made_from_the_r2scan_host": {"lattice_angstrom": [[10.481, 0.263, -0.038], [0.264, 10.59, -0.136], [-0.039, -0.135, 10.837]], "positions_angstrom": {"Al1": [7.61, 3.88, 3.61], "Al2": [4.09, 4.8, 6.17], "Al3": [2.14, 8.14, 10.09], "Al4": [4.67, 5.15, 3.28], "Al5": [9.76, 1.92, 10.57], "Al6": [1.59, 0.49, 8.94], "Al7": [3.72, 10.26, 3.5], "Al8": [9.7, 6.68, 6.04], "Al9": [6.31, 9.16, 2.06], "Al10": [3.95, 3.42, 10.56], "Al11": [9.69, 4.06, 1.84], "Al12": [10.24, 7.91, 8.89], "Al13": [7.59, 6.3, 1.47], "Al14": [4.96, 1.39, 8.42], "Al15": [0.6, 8.87, 3.81], "Al16": [2.54, 2.82, 7.79], "Al17": [7.03, 5.8, 5.54], "Al18": [2.71, 5.88, 8.88], "Al19": [3.35, 7.82, 2.44], "Al20": [9.65, 8.5, 0.91], "Al21": [8.26, 8.24, 3.76], "Al22": [1.1, 8.61, 6.72], "Al23": [0.82, 0.79, 4.53], "Al24": [1.73, 5.48, 1.15], "Al25": [1.81, 6.0, 4.28], "Al26": [3.59, 10.35, 6.35], "Al27": [10.05, 3.88, 5.13], "Hf28": [7.59, 8.49, 7.12], "Hf29": [4.67, 6.72, 10.85], "Hf30": [1.92, 1.95, 1.38], "Hf31": [9.55, 1.03, 7.12], "Hf32": [7.17, 3.52, 10.49], "Hf33": [4.58, 7.74, 7.24], "Hf34": [7.5, 0.05, 9.79], "Hf35": [8.48, 0.85, 2.29], "Hf36": [7.74, 6.49, 9.3], "Hf37": [5.11, 1.92, 2.23], "Hf38": [4.42, 10.18, 0.06], "Hf39": [10.28, 4.29, 8.42], "Hf40": [7.05, 3.12, 7.06], "Hf41": [6.4, 0.3, 5.38], "O42": [5.92, 7.19, 5.9], "O43": [7.96, 4.56, 1.71], "O44": [9.86, 8.2, 7.03], "O45": [2.31, 8.97, 3.36], "O46": [3.54, 5.99, 7.27], "O47": [9.78, 6.16, 9.02], "O48": [5.51, 3.45, 0.78], "O49": [1.46, 7.47, 8.39], "O50": [1.8, 4.37, 8.51], "O51": [10.19, 2.38, 1.48], "O52": [0.83, 7.2, 5.14], "O53": [5.82, 8.59, 0.39], "O54": [3.98, 3.45, 3.28], "O55": [5.61, 10.54, 9.31], "O56": [8.08, 6.46, 7.06], "O57": [5.83, 0.27, 1.38], "O58": [9.23, 0.88, 9.25], "O59": [10.29, 5.06, 6.48], "O60": [0.83, 10.07, 7.77], "O61": [8.57, 6.69, 4.64], "O62": [2.51, 3.87, 0.84], "O63": [0.13, 5.12, 1.5], "O64": [9.0, 2.91, 7.6], "O65": [8.76, 10.03, 0.68], "O66": [7.3, 4.57, 8.74], "O67": [1.02, 1.2, 10.51], "O68": [7.99, 1.82, 0.42], "O69": [9.35, 3.62, 10.21], "O70": [10.23, 0.31, 3.19], "O71": [5.78, 4.56, 6.37], "O72": [2.15, 6.3, 10.61], "O73": [7.14, 7.6, 2.54], "O74": [0.38, 8.28, 10.57], "O75": [5.58, 1.7, 6.75], "O76": [7.02, 2.29, 3.01], "O77": [7.91, 10.47, 7.52], "O78": [7.94, 1.5, 5.73], "O79": [4.77, 8.89, 3.0], "O80": [2.9, 8.75, 6.54], "O81": [3.98, 2.82, 8.86], "O82": [4.47, 6.33, 1.99], "O83": [0.94, 2.09, 8.15], "O84": [2.09, 6.49, 2.61], "O85": [7.81, 9.14, 5.25], "O86": [3.59, 5.64, 4.64], "O87": [0.47, 9.8, 5.34], "O88": [3.74, 1.65, 11.16], "O89": [6.23, 7.64, 8.49], "O90": [0.09, 1.95, 5.62], "O91": [8.02, 4.15, 5.43], "O92": [2.73, 9.84, 9.73], "O93": [4.16, 5.06, 9.86], "O94": [9.83, 8.37, 2.75], "O95": [8.5, 8.55, 9.11], "O96": [3.12, 0.86, 7.83], "O97": [5.28, 9.72, 6.41], "O98": [4.96, 0.77, 4.01], "O99": [6.61, 2.11, 9.07], "O100": [3.21, 0.46, 2.07], "O101": [6.57, 5.88, 0.04], "O102": [3.09, 3.32, 6.12], "O103": [1.64, 2.03, 3.42], "O104": [3.3, 8.44, 0.77], "O105": [1.22, 4.37, 4.44], "O106": [2.6, 0.41, 5.05], "O107": [7.59, 10.04, 3.11], "O108": [8.67, 7.14, 0.4], "O109": [3.78, 7.56, 9.22], "O110": [6.33, 5.11, 3.8], "O111": [9.38, 3.67, 3.52], "Ca112": [2.54, 3.18, 4.39]}}, "gap_in_hse06_ev": 5.73, "gap_in_r2scan_ev": 4.53, "levels": [{"charges": "0/−1", "above_valence_edge_in_hse06_ev": 1.05, "below_conduction_edge_in_hse06_ev": 4.68, "above_valence_edge_in_r2scan_ev": 0.35, "notes_on_hse06": ["Here the spin changes on the atoms beside the Ca, and hardly on the Ca itself."]}], "vertical_levels": [{"from_charge": "0", "to_charge": "−1", "above_valence_edge_in_hse06_ev": 2.68, "below_conduction_edge_in_hse06_ev": 3.05}], "states_in_hse06": [{"charge": "0", "unpaired_electrons": 1, "carriers": "on or beside the defect", "lowest_of_the_charges_tried_at_fermi_levels": "below 1.05 eV", "formation_energy_in_r2scan_ev": 2.38, "bonds_of_the_added_Ca": "O at 2.10, O at 2.22, O at 2.28, O at 2.29, O at 2.33, O at 2.56 Å", "atoms_with_most_spin": [{"atom": "O103", "spin": 0.76, "from_the_added_atom_angstrom": 2.3, "bonds": "Al at 1.89, Hf at 2.05, Ca at 2.33 Å"}, {"atom": "O100", "spin": 0.15, "from_the_added_atom_angstrom": 3.1, "bonds": "Al at 1.78, Hf at 2.13, Hf at 2.33, Hf at 2.45 Å"}], "other_minima": [{"uncorrected_energy_over_this_in_hse06_ev": 0.15, "unpaired_electrons": 1}], "unpaired_electrons_tried_in_either_method": [1], "starts": {"HSE06": 3, "r²SCAN": 9}, "largest_force_ev_per_angstrom": 0.013, "relaxed_positions_of_atoms_that_moved_over_0.15_angstrom": {"Al8": [9.77, 6.51, 5.98], "Al15": [0.76, 8.23, 3.88], "Al16": [2.55, 2.97, 7.98], "Al23": [0.61, 0.41, 4.51], "Al25": [1.89, 5.61, 4.18], "Al27": [10.34, 3.68, 5.04], "Hf28": [7.77, 8.37, 7.03], "Hf31": [9.38, 1.05, 7.15], "Hf35": [8.21, 0.79, 2.28], "O42": [6.05, 7.29, 5.94], "O44": [9.98, 8.03, 6.99], "O46": [3.54, 6.16, 7.28], "O50": [1.78, 4.49, 8.63], "O51": [10.32, 2.6, 1.41], "O52": [0.84, 6.79, 4.98], "O54": [4.17, 3.5, 3.04], "O56": [8.16, 6.34, 7.09], "O59": [10.35, 4.88, 6.38], "O60": [0.81, 10.17, 7.64], "O70": [9.79, 0.51, 3.28], "O85": [7.9, 9.26, 5.27], "O87": [0.51, 9.41, 5.2], "O90": [0.11, 1.71, 5.61], "O91": [7.87, 4.14, 5.45], "O102": [3.11, 3.52, 6.46], "O103": [1.44, 1.49, 3.19], "O105": [1.31, 4.01, 4.24], "O106": [2.5, 0.3, 5.04], "O107": [7.41, 9.99, 3.16], "Ca112": [2.98, 2.5, 4.63]}}, {"charge": "−1", "unpaired_electrons": 0, "lowest_of_the_charges_tried_at_fermi_levels": "above 1.05 eV", "formation_energy_in_r2scan_ev": 2.74, "correction_included_in_hse06_ev": 0.07, "bonds_of_the_added_Ca": "O at 2.12, O at 2.21, O at 2.22, O at 2.30, O at 2.31, O at 2.56 Å", "unpaired_electrons_tried_in_either_method": [0], "starts": {"HSE06": 1, "r²SCAN": 7}, "largest_force_ev_per_angstrom": 0.03, "relaxed_positions_of_atoms_that_moved_over_0.15_angstrom": {"Al8": [9.76, 6.55, 5.99], "Al15": [0.74, 8.34, 3.9], "Al16": [2.54, 2.94, 7.99], "Al23": [0.65, 0.54, 4.43], "Al25": [1.9, 5.68, 4.2], "Al27": [10.37, 3.71, 5.03], "Hf28": [7.74, 8.4, 7.05], "Hf35": [8.24, 0.8, 2.26], "O44": [9.97, 8.07, 6.98], "O46": [3.53, 6.14, 7.28], "O50": [1.77, 4.47, 8.63], "O51": [10.25, 2.56, 1.41], "O52": [0.85, 6.88, 5.0], "O54": [4.22, 3.49, 3.04], "O59": [10.34, 4.92, 6.38], "O70": [9.8, 0.47, 3.26], "O87": [0.53, 9.52, 5.21], "O90": [0.11, 1.76, 5.62], "O91": [7.86, 4.15, 5.45], "O102": [3.12, 3.5, 6.48], "O103": [1.51, 1.58, 3.25], "O105": [1.34, 4.09, 4.29], "O107": [7.42, 9.99, 3.15], "Ca112": [2.99, 2.51, 4.61]}}]}